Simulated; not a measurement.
{"material": "HfGa₃ on 4H-SiC(0001)", "family": "contacts to silicon carbide", "design": {"semiconductor": "4H-SiC", "face": "(0001)", "contact": "HfGa3"}, "name": "HfGa₃ on 4H-SiC(0001)", "semiconductor": "4H-SiC", "semiconductor_face": "(0001)", "contact": "HfGa3", "contact_structure": "relaxed from COD 1522705", "contact_space_group": "I4/mmm", "spin": "none, so any magnetic order is left out", "terminating_element": null, "segregated_element": null, "method": "Periodic cells of alternating semiconductor and contact, each with two interfaces and its own orientation of the contact, which takes the strain. The learned potential PET-MAD chose each cell's endings and arrangement. Our DFT code then relaxed all but the semiconductor's middle in r²SCAN (PAW, 480 eV). A barrier joins r²SCAN's Fermi level to the bulk's HSE06 band edges through the electrostatic potential in that middle, with spin–orbit coupling in the valence edge. It is the named face's, and the interface energy is the mean of that face's and the opposite one's. The interface energy is against the bulk semiconductor and the strained contact, whose strain energy is the learned potential's, at the chemical potentials given, which are in the middle of any range that is left free, and against the pure element for any added atoms. That with no reservoir has each cell at the potentials that favour it least, of those that the two crystals allow. A relaxation has settled once its forces are under 0.12 eV/Å and the next step promises under 0.03 eV, or once they are under 0.35 eV/Å and two steps have gained under 0.03 eV.", "check_against_measurements": {"summary": "This method failed its comparison with measurements on such contacts. Against 8 published barriers of cleanly laid or reacted contacts on bare 6H-SiC, it was 0.39 eV off (root mean square), and 0.18 eV too high on average. Seven more, on oxygen-covered 3C-SiC, were 0.71 eV too low. Over all 15, the difference between two contacts was 0.51 eV off, which is worse than the 0.41 eV of predicting none, and had the right sign in only 12 of 23 pairs that differ by 0.2 eV or more. Most compounds, and interface energies, are unchecked. The calculated gaps are 0.11 to 0.14 eV under the measured ones in Hara's thesis (Kyoto University). So these values are this method's, and aren't known to be a real contact's.", "properties": {}}, "notes": ["on this polar face the barrier is rough, as the potential's slope in the semiconductor's middle is followed in a straight line to the face", "every interface is clean and at 0 K; the search lets the outer 3 to 4 Å of each crystal mix, which for a reactive metal can take up most or all of the contact, as that may be only 11 Å thick", "the search is short and can miss the lowest arrangement, and the barriers have no image lowering or band bending", "the k-mesh is shifted to leave out the zone's centre, so states at a band's very edge aren't sampled; a negative barrier means that the Fermi level lies in the band, and its size is rough", "VASP supplied the band edges' small steps from the k-mesh to the true extrema, and the spin–orbit shift", "the search could add or remove outer atoms, so the element that meets the contact needn't be the one that usually ends this face"], "electron_barrier_eV": 1.3, "hole_barrier_eV": 1.83, "hse06_band_gap_eV": 3.14, "interface_energy_J_per_m2": 1.59, "interface_energy_with_no_reservoir_J_per_m2": 2.05, "values_are": "means over the cells", "cells_without_a_result": 0, "barrier_standard_error_eV": 0.16, "barrier_standard_error_is": "from the 0.27 eV by which such a contact's cells usually scatter", "chemical_potentials_against_the_elements_eV": {"Si": -0.36, "C": -0.36, "Hf": -0.82, "Ga": -0.28}, "cells": [{"contact_face": "(001)", "contact_strains_percent": [1.5, -2.4], "area_angstrom2": 73.7, "formula": "C81Ga54Hf15Si81", "electron_barrier_eV": 1.41, "hole_barrier_eV": 1.72, "interface_energy_J_per_m2": 1.53, "rough_electron_barrier_at_the_opposite_face_eV": 1.97, "k_mesh": [6, 2, 1], "largest_force_eV_per_angstrom": 0.132, "relaxation_settled": true, "thickest_mixed_layer_angstrom": 0.0, "contact_atoms": 69, "contact_atoms_over_3.6_angstrom_from_the_semiconductors": 50, "structure_from_the_learned_potential": {"lattice_angstrom": [[0.0, 5.327, 0.0], [-13.841, -2.664, 0.0], [-6.452, -1.028, 38.646]], "species": ["Ga", "Ga", "Ga", "Ga", "Ga", "Hf", "Hf", "Hf", "Hf", "Hf", "Ga", "Ga", "Ga", "Ga", "Ga", "Ga", "Ga", "Ga", "Ga", "C", "C", "C", "C", "C", "C", "C", "C", "C", "Si", "Si", "Si", "Si", "Si", "Si", "Si", "Si", "Si", "C", "C", "C", "C", "C", "C", "C", "C", "C", "Si", "Si", "Si", "Si", "Si", "Si", "Si", "Si", "Si", "C", "C", "C", "C", "C", "C", "C", "C", "C", "Si", "Si", "Si", "Si", "Si", "Si", "Si", "Si", "Si", "C", "C", "C", "C", "C", "C", "C", "C", "C", "Si", "Si", "Si", "Si", "Si", "Si", "Si", "Si", "Si", "C", "C", "C", "C", "C", "C", "C", "C", "C", "Si", "Si", "Si", "Si", "Si", "Si", "Si", "Si", "Si", "C", "C", "C", "C", "C", "C", "C", "C", "C", "Si", "Si", "Si", "Si", "Si", "Si", "Si", "Si", "Si", "C", "C", "C", "C", "C", "C", "C", "C", "C", "Si", "Si", "Si", "Si", "Si", "Si", "Si", "Si", "Si", "C", "C", "C", "C", "C", "C", "C", "C", "C", "Si", "Si", "Si", "Si", "Si", "Si", "Si", "Si", "Si", "C", "C", "C", "C", "C", "C", "C", "C", "C", "Si", "Si", "Si", "Si", "Si", "Si", "Si", "Si", "Si", "Ga", "Ga", "Ga", "Ga", "Ga", "Ga", "Ga", "Ga", "Ga", "Ga", "Ga", "Ga", "Hf", "Hf", "Hf", "Hf", "Hf", "Ga", "Ga", "Ga", "Ga", "Ga", "Ga", "Ga", "Ga", "Ga", "Ga", "Ga", "Ga", "Ga", "Hf", "Hf", "Hf", "Hf", "Hf", "Ga", "Ga", "Ga", "Ga", "Ga", "Ga", "Ga", "Ga", "Ga", "Ga", "Ga", "Ga", "Ga", "Ga", "Ga"], "cartesian_positions_angstrom": [[-8.957, -1.261, -14.405], [-11.728, 1.335, -14.99], [-0.652, 1.352, -14.374], [-3.433, 4.09, -14.924], [-6.177, 1.292, -14.35], [-6.187, 3.944, -14.629], [-3.412, 1.427, -14.631], [-8.963, 1.416, -14.63], [-0.66, 4.011, -14.581], [-11.732, -1.333, -14.588], [-4.613, 2.71, -12.412], [-7.654, 2.626, -12.413], [-9.574, 0.146, -12.321], [-2.854, -0.042, -12.401], [-1.848, 2.734, -12.375], [-10.678, 2.622, -12.399], [-12.524, 0.124, -12.393], [-13.46, -2.682, -12.35], [-6.066, -0.205, -12.274], [-4.622, 2.652, -10.385], [-3.052, -0.014, -10.384], [-9.258, -0.001, -10.363], [-7.689, 2.656, -10.394], [-1.56, 2.656, -10.375], [-10.752, 2.664, -10.367], [-6.147, -0.009, -10.338], [-13.81, -2.655, -10.361], [-12.336, 0.013, -10.371], [-4.592, 4.424, -9.774], [-7.709, -0.895, -9.791], [-3.082, 1.764, -9.782], [-1.516, 4.434, -9.79], [-10.794, -0.889, -9.779], [-9.228, 1.78, -9.771], [-6.153, 1.776, -9.78], [-0.018, 1.778, -9.784], [-12.29, 1.776, -9.758], [-4.607, 4.435, -7.879], [-7.696, -0.891, -7.889], [-3.08, 1.768, -7.881], [-9.224, 1.775, -7.875], [-10.776, -0.889, -7.876], [-1.53, 4.436, -7.884], [-6.153, 1.775, -7.882], [-0.006, 1.777, -7.877], [-12.297, 1.776, -7.864], [-3.069, 3.546, -7.252], [-6.152, 3.55, -7.253], [-9.233, 3.552, -7.249], [-4.614, 0.885, -7.248], [-7.689, 0.885, -7.249], [-1.538, 0.884, -7.251], [-10.763, 0.886, -7.243], [-13.838, 0.886, -7.246], [-12.31, -1.775, -7.243], [-1.539, 0.886, -5.35], [-12.305, -1.775, -5.345], [-13.841, 0.887, -5.347], [-9.227, -1.776, -5.35], [-10.763, 0.887, -5.346], [-6.152, 3.551, -5.353], [-7.688, 0.886, -5.35], [-3.074, 3.55, -5.351], [-4.615, 0.887, -5.35], [-13.843, -0.888, -4.727], [-10.766, -0.889, -4.726], [-12.303, 1.775, -4.727], [-7.689, -0.889, -4.728], [-9.226, 1.775, -4.727], [-4.614, 4.438, -4.729], [-6.152, 1.775, -4.728], [-1.538, 4.439, -4.728], [-3.076, 1.774, -4.728], [-13.841, -0.888, -2.836], [-10.765, -0.888, -2.836], [-12.303, 1.776, -2.836], [-7.69, -0.888, -2.836], [-9.227, 1.776, -2.836], [-4.614, 4.44, -2.836], [-6.152, 1.776, -2.836], [-1.538, 4.44, -2.836], [-3.076, 1.776, -2.836], [-12.303, 0.0, -2.205], [-9.227, 0.0, -2.205], [-10.765, 2.664, -2.205], [-6.152, 0.0, -2.205], [-7.69, 2.664, -2.205], [-3.076, 0.0, -2.205], [-4.614, 2.664, -2.205], [0.0, 0.0, -2.205], [-1.538, 2.664, -2.205], [-12.303, 0.0, -0.312], [-9.227, 0.0, -0.312], [-10.765, 2.664, -0.312], [-6.152, 0.0, -0.312], [-7.69, 2.664, -0.312], [-3.076, 0.0, -0.312], [-4.614, 2.664, -0.312], [0.0, 0.0, -0.312], [-1.538, 2.664, -0.312], [-13.841, -0.888, 0.312], [-10.765, -0.888, 0.312], [-12.303, 1.776, 0.312], [-7.69, -0.888, 0.312], [-9.227, 1.776, 0.312], [-4.614, 4.44, 0.312], [-6.152, 1.776, 0.312], [-1.538, 4.44, 0.312], [-3.076, 1.776, 0.312], [-13.841, -0.888, 2.199], [-10.765, -0.888, 2.199], [-12.303, 1.776, 2.199], [-7.69, -0.888, 2.199], [-9.227, 1.776, 2.199], [-4.614, 4.44, 2.199], [-6.152, 1.776, 2.199], [-1.538, 4.44, 2.199], [-3.076, 1.776, 2.199], [-1.538, 0.888, 2.83], [-12.303, -1.776, 2.83], [-13.841, 0.888, 2.83], [-9.227, -1.776, 2.83], [-10.765, 0.888, 2.83], [-6.152, 3.552, 2.83], [-7.69, 0.888, 2.83], [-3.076, 3.552, 2.83], [-4.614, 0.888, 2.83], [-1.537, 0.888, 4.728], [-12.305, -1.774, 4.727], [-13.842, 0.888, 4.731], [-9.228, -1.773, 4.724], [-10.764, 0.891, 4.727], [-6.152, 3.554, 4.728], [-7.687, 0.891, 4.724], [-3.074, 3.552, 4.732], [-4.61, 0.889, 4.728], [-13.843, -0.889, 5.352], [-10.767, -0.886, 5.344], [-12.304, 1.778, 5.348], [-7.691, -0.884, 5.345], [-9.224, 1.779, 5.344], [-4.612, 4.441, 5.35], [-6.149, 1.777, 5.346], [-1.537, 4.441, 5.355], [-3.072, 1.774, 5.353], [-6.146, 1.777, 7.236], [-10.77, -0.885, 7.234], [-7.695, -0.885, 7.237], [-9.22, 1.779, 7.235], [-4.613, 4.442, 7.245], [-12.301, 1.779, 7.242], [-0.004, 1.774, 7.249], [-3.071, 1.773, 7.249], [-1.537, 4.441, 7.257], [-6.157, 0.0, 7.863], [-4.609, 2.664, 7.864], [-10.757, 2.666, 7.858], [-12.308, 0.002, 7.862], [-7.68, 2.668, 7.863], [-9.235, 0.005, 7.863], [-3.078, -0.002, 7.885], [-1.538, 2.666, 7.882], [-13.837, 2.663, 7.883], [-4.601, 2.655, 9.756], [-6.178, -0.004, 9.759], [-12.321, -0.004, 9.756], [-10.738, 2.663, 9.749], [-7.662, 2.67, 9.765], [-9.258, 0.007, 9.767], [-1.541, 2.666, 9.792], [-3.088, -0.01, 9.8], [-13.824, 2.657, 9.798], [-6.127, 1.765, 10.392], [-10.794, -0.9, 10.382], [-4.652, 4.409, 10.411], [-12.26, 1.754, 10.403], [-7.726, -0.886, 10.398], [-9.195, 1.784, 10.397], [-3.079, 1.775, 10.413], [-13.844, -0.885, 10.413], [-1.533, 4.431, 10.444], [-5.562, -0.999, 12.79], [-11.439, 1.643, 12.78], [-5.905, 1.597, 12.828], [-11.129, -1.024, 12.803], [-8.246, -0.901, 12.832], [-8.64, 1.706, 12.803], [-2.924, 1.646, 12.842], [-0.186, 1.662, 12.842], [-2.883, 4.337, 12.858], [-0.314, 4.35, 12.858], [-4.342, 2.974, 14.729], [-12.663, 0.32, 14.778], [-7.095, 2.991, 15.0], [-9.884, 0.335, 14.991], [-12.657, -2.332, 15.007], [-4.326, 0.33, 15.022], [-1.581, 2.96, 15.059], [-9.867, 3.001, 14.809], [-7.106, 0.325, 15.305], [-1.574, 0.294, 15.277], [-0.15, 4.293, 17.291], [-11.274, -0.977, 17.239], [-5.678, -1.01, 17.284], [-2.98, 1.668, 17.3], [-8.543, 1.66, 17.274], [-0.158, 1.668, 17.29], [-11.263, 1.687, 17.241], [-5.679, 1.696, 17.279], [-2.979, 4.297, 17.307], [-8.548, -1.044, 17.269], [-4.342, 2.99, 19.536], [-1.565, 0.328, 19.533], [-9.877, 2.997, 19.51], [-7.109, 0.329, 19.523], [-12.641, 0.326, 19.524], [-1.567, 2.991, 19.527], [-12.643, -2.336, 19.523], [-7.109, 2.993, 19.458], [-4.339, 0.327, 19.557], [-9.879, 0.332, 19.514], [-2.903, 4.362, 21.759], [-0.182, 1.653, 21.813], [-8.465, -0.955, 21.762], [-5.785, 1.615, 21.774], [-11.29, 1.643, 21.739], [-2.891, 1.641, 21.767], [-0.177, 4.316, 21.776], [-8.471, 1.674, 21.754], [-5.782, -1.001, 21.769], [-11.31, -0.972, 21.763]]}, "structure_relaxed_in_r2scan": {"lattice_angstrom": [[0.0, 5.327, 0.0], [-13.841, -2.664, 0.0], [-6.435, -0.963, 38.718]], "species": ["Ga", "Ga", "Ga", "Ga", "Ga", "Hf", "Hf", "Hf", "Hf", "Hf", "Ga", "Ga", "Ga", "Ga", "Ga", "Ga", "Ga", "Ga", "Ga", "C", "C", "C", "C", "C", "C", "C", "C", "C", "Si", "Si", "Si", "Si", "Si", "Si", "Si", "Si", "Si", "C", "C", "C", "C", "C", "C", "C", "C", "C", "Si", "Si", "Si", "Si", "Si", "Si", "Si", "Si", "Si", "C", "C", "C", "C", "C", "C", "C", "C", "C", "Si", "Si", "Si", "Si", "Si", "Si", "Si", "Si", "Si", "C", "C", "C", "C", "C", "C", "C", "C", "C", "Si", "Si", "Si", "Si", "Si", "Si", "Si", "Si", "Si", "C", "C", "C", "C", "C", "C", "C", "C", "C", "Si", "Si", "Si", "Si", "Si", "Si", "Si", "Si", "Si", "C", "C", "C", "C", "C", "C", "C", "C", "C", "Si", "Si", "Si", "Si", "Si", "Si", "Si", "Si", "Si", "C", "C", "C", "C", "C", "C", "C", "C", "C", "Si", "Si", "Si", "Si", "Si", "Si", "Si", "Si", "Si", "C", "C", "C", "C", "C", "C", "C", "C", "C", "Si", "Si", "Si", "Si", "Si", "Si", "Si", "Si", "Si", "C", "C", "C", "C", "C", "C", "C", "C", "C", "Si", "Si", "Si", "Si", "Si", "Si", "Si", "Si", "Si", "Ga", "Ga", "Ga", "Ga", "Ga", "Ga", "Ga", "Ga", "Ga", "Ga", "Ga", "Ga", "Hf", "Hf", "Hf", "Hf", "Hf", "Ga", "Ga", "Ga", "Ga", "Ga", "Ga", "Ga", "Ga", "Ga", "Ga", "Ga", "Ga", "Ga", "Hf", "Hf", "Hf", "Hf", "Hf", "Ga", "Ga", "Ga", "Ga", "Ga", "Ga", "Ga", "Ga", "Ga", "Ga", "Ga", "Ga", "Ga", "Ga", "Ga"], "cartesian_positions_angstrom": [[-8.947, -1.212, -14.396], [-11.722, 1.283, -14.494], [-0.652, 1.307, -14.4], [-3.425, 4.116, -14.467], [-6.187, 1.204, -14.36], [-6.184, 3.852, -14.606], [-3.399, 1.46, -14.621], [-8.972, 1.463, -14.612], [-0.649, 3.967, -14.609], [-11.731, -1.385, -14.608], [-4.661, 2.627, -12.397], [-7.657, 2.634, -12.395], [-9.368, 0.228, -12.297], [-2.922, 0.196, -12.321], [-1.719, 2.781, -12.376], [-10.637, 2.74, -12.382], [-12.492, -0.134, -12.352], [-13.626, -2.819, -12.353], [-6.133, -0.276, -12.272], [-4.62, 2.659, -10.385], [-3.054, -0.001, -10.362], [-9.247, -0.003, -10.351], [-7.69, 2.657, -10.387], [-1.559, 2.664, -10.378], [-10.746, 2.659, -10.377], [-6.151, -0.006, -10.349], [-13.816, -2.661, -10.374], [-12.329, 0.003, -10.374], [-4.6, 4.429, -9.772], [-7.7, -0.9, -9.772], [-3.084, 1.781, -9.762], [-1.521, 4.439, -9.775], [-10.786, -0.894, -9.773], [-9.223, 1.781, -9.756], [-6.153, 1.778, -9.782], [-0.017, 1.775, -9.782], [-12.289, 1.774, -9.775], [-4.608, 4.434, -7.877], [-7.698, -0.888, -7.878], [-3.081, 1.776, -7.87], [-9.226, 1.77, -7.866], [-10.769, -0.889, -7.874], [-1.527, 4.439, -7.878], [-6.147, 1.772, -7.882], [-0.009, 1.771, -7.882], [-12.297, 1.776, -7.877], [-3.069, 3.552, -7.244], [-6.154, 3.547, -7.253], [-9.231, 3.547, -7.243], [-4.614, 0.883, -7.243], [-7.685, 0.888, -7.243], [-1.541, 0.887, -7.244], [-10.767, 0.885, -7.24], [-13.835, 0.882, -7.249], [-12.308, -1.776, -7.248], [-1.54, 0.885, -5.346], [-12.303, -1.777, -5.35], [-13.84, 0.884, -5.351], [-9.228, -1.775, -5.347], [-10.766, 0.888, -5.343], [-6.152, 3.548, -5.356], [-7.688, 0.887, -5.346], [-3.074, 3.551, -5.348], [-4.613, 0.883, -5.346], [-13.841, -0.891, -4.726], [-10.766, -0.889, -4.724], [-12.306, 1.776, -4.725], [-7.687, -0.89, -4.724], [-9.227, 1.775, -4.724], [-4.616, 4.435, -4.725], [-6.15, 1.773, -4.725], [-1.536, 4.437, -4.725], [-3.077, 1.774, -4.725], [-13.841, -0.888, -2.836], [-10.765, -0.888, -2.836], [-12.303, 1.776, -2.836], [-7.69, -0.888, -2.836], [-9.227, 1.776, -2.836], [-4.614, 4.44, -2.836], [-6.152, 1.776, -2.836], [-1.538, 4.44, -2.836], [-3.076, 1.776, -2.836], [-12.303, 0.0, -2.205], [-9.227, 0.0, -2.205], [-10.765, 2.664, -2.205], [-6.152, 0.0, -2.205], [-7.69, 2.664, -2.205], [-3.076, 0.0, -2.205], [-4.614, 2.664, -2.205], [0.0, 0.0, -2.205], [-1.538, 2.664, -2.205], [-12.303, 0.0, -0.312], [-9.227, 0.0, -0.312], [-10.765, 2.664, -0.312], [-6.152, 0.0, -0.312], [-7.69, 2.664, -0.312], [-3.076, 0.0, -0.312], [-4.614, 2.664, -0.312], [0.0, 0.0, -0.312], [-1.538, 2.664, -0.312], [-13.841, -0.888, 0.312], [-10.765, -0.888, 0.312], [-12.303, 1.776, 0.312], [-7.69, -0.888, 0.312], [-9.227, 1.776, 0.312], [-4.614, 4.44, 0.312], [-6.152, 1.776, 0.312], [-1.538, 4.44, 0.312], [-3.076, 1.776, 0.312], [-13.841, -0.888, 2.199], [-10.765, -0.888, 2.199], [-12.303, 1.776, 2.199], [-7.69, -0.888, 2.199], [-9.227, 1.776, 2.199], [-4.614, 4.44, 2.199], [-6.152, 1.776, 2.199], [-1.538, 4.44, 2.199], [-3.076, 1.776, 2.199], [-1.538, 0.888, 2.83], [-12.303, -1.776, 2.83], [-13.841, 0.888, 2.83], [-9.227, -1.776, 2.83], [-10.765, 0.888, 2.83], [-6.152, 3.552, 2.83], [-7.69, 0.888, 2.83], [-3.076, 3.552, 2.83], [-4.614, 0.888, 2.83], [-1.537, 0.883, 4.729], [-12.306, -1.778, 4.725], [-13.842, 0.884, 4.734], [-9.23, -1.778, 4.722], [-10.767, 0.889, 4.726], [-6.151, 3.55, 4.726], [-7.687, 0.884, 4.722], [-3.073, 3.548, 4.735], [-4.609, 0.884, 4.726], [-13.843, -0.894, 5.355], [-10.769, -0.889, 5.34], [-12.305, 1.776, 5.351], [-7.693, -0.891, 5.34], [-9.224, 1.773, 5.339], [-4.612, 4.438, 5.353], [-6.148, 1.772, 5.342], [-1.537, 4.438, 5.36], [-3.072, 1.768, 5.356], [-6.146, 1.776, 7.229], [-10.772, -0.889, 7.227], [-7.7, -0.886, 7.226], [-9.218, 1.777, 7.226], [-4.615, 4.436, 7.249], [-12.302, 1.772, 7.246], [-0.004, 1.768, 7.252], [-3.072, 1.767, 7.255], [-1.537, 4.437, 7.264], [-6.166, -0.002, 7.854], [-4.609, 2.657, 7.871], [-10.753, 2.662, 7.853], [-12.309, -0.006, 7.867], [-7.678, 2.667, 7.851], [-9.241, 0.001, 7.85], [-3.08, -0.009, 7.895], [-1.537, 2.66, 7.883], [-13.834, 2.657, 7.891], [-4.603, 2.653, 9.764], [-6.187, -0.005, 9.746], [-12.318, -0.014, 9.759], [-10.731, 2.656, 9.744], [-7.663, 2.663, 9.748], [-9.259, -0.005, 9.745], [-1.538, 2.653, 9.789], [-3.093, -0.016, 9.832], [-13.818, 2.648, 9.822], [-6.13, 1.759, 10.394], [-10.792, -0.907, 10.39], [-4.684, 4.412, 10.409], [-12.233, 1.745, 10.405], [-7.735, -0.89, 10.38], [-9.185, 1.771, 10.377], [-3.077, 1.777, 10.432], [-13.842, -0.889, 10.425], [-1.53, 4.417, 10.438], [-5.421, -0.942, 12.808], [-11.526, 1.723, 12.804], [-5.844, 1.727, 12.814], [-11.078, -0.943, 12.816], [-8.245, -0.969, 12.791], [-8.709, 1.701, 12.797], [-2.981, 1.718, 12.872], [-0.122, 1.712, 12.868], [-2.822, 4.342, 12.991], [-0.317, 4.344, 12.955], [-4.321, 3.072, 15.06], [-12.621, 0.404, 15.03], [-7.084, 3.038, 15.018], [-9.859, 0.372, 15.017], [-12.638, -2.251, 15.047], [-4.311, 0.419, 15.054], [-1.55, 2.952, 15.121], [-9.859, 3.037, 14.971], [-7.085, 0.376, 14.904], [-1.554, 0.305, 15.104], [-0.177, 4.363, 17.356], [-11.231, -0.938, 17.33], [-5.695, -0.934, 17.314], [-2.941, 1.697, 17.364], [-8.475, 1.682, 17.3], [-0.162, 1.698, 17.361], [-11.248, 1.726, 17.321], [-5.722, 1.72, 17.321], [-2.929, 4.363, 17.36], [-8.467, -0.976, 17.298], [-4.326, 3.036, 19.586], [-1.55, 0.379, 19.601], [-9.856, 3.039, 19.574], [-7.085, 0.376, 19.568], [-12.618, 0.374, 19.592], [-1.551, 3.042, 19.618], [-12.621, -2.289, 19.62], [-7.09, 3.038, 19.563], [-4.323, 0.373, 19.612], [-9.849, 0.376, 19.58], [-2.949, 4.391, 21.831], [-0.163, 1.706, 21.875], [-8.479, -0.929, 21.842], [-5.69, 1.68, 21.842], [-11.225, 1.698, 21.82], [-2.918, 1.722, 21.861], [-0.172, 4.365, 21.83], [-8.452, 1.733, 21.823], [-5.725, -0.982, 21.837], [-11.245, -0.958, 21.867]]}}, {"contact_face": "(110)", "contact_strains_percent": [2.3, -2.4], "area_angstrom2": 24.6, "formula": "C27Ga15Hf8Si27", "electron_barrier_eV": 1.09, "hole_barrier_eV": 2.05, "interface_energy_J_per_m2": 1.81, "rough_electron_barrier_at_the_opposite_face_eV": 0.94, "k_mesh": [6, 6, 1], "largest_force_eV_per_angstrom": 0.046, "relaxation_settled": true, "thickest_mixed_layer_angstrom": 0.0, "contact_atoms": 23, "contact_atoms_over_3.6_angstrom_from_the_semiconductors": 17, "structure_from_the_learned_potential": {"lattice_angstrom": [[0.0, 5.327, 0.0], [-4.614, -2.664, 0.0], [0.89, 0.198, 39.113]], "species": ["Ga", "Hf", "Ga", "Ga", "Hf", "Hf", "C", "C", "C", "Si", "Si", "Si", "C", "C", "C", "Si", "Si", "Si", "C", "C", "C", "Si", "Si", "Si", "C", "C", "C", "Si", "Si", "Si", "C", "C", "C", "Si", "Si", "Si", "C", "C", "C", "Si", "Si", "Si", "C", "C", "C", "Si", "Si", "Si", "C", "C", "C", "Si", "Si", "Si", "C", "C", "C", "Si", "Si", "Si", "Hf", "Ga", "Hf", "Ga", "Ga", "Hf", "Ga", "Ga", "Ga", "Ga", "Hf", "Ga", "Ga", "Ga", "Hf", "Ga", "Ga"], "cartesian_positions_angstrom": [[-3.128, -1.58, -15.086], [-0.866, -0.175, -15.002], [-0.812, 2.552, -13.792], [-3.24, 1.164, -13.804], [-3.104, -1.658, -12.326], [-1.503, 0.905, -11.815], [-4.602, -2.613, -10.416], [-1.6, 2.644, -10.41], [-3.037, -0.028, -10.409], [-1.513, 4.38, -9.758], [-3.144, 1.78, -9.755], [-4.576, -0.829, -9.75], [-1.526, 4.432, -7.876], [-0.002, 1.785, -7.872], [-3.087, 1.766, -7.872], [-1.54, 0.886, -7.25], [-3.075, 3.548, -7.243], [-4.614, 0.886, -7.218], [-1.538, 0.887, -5.358], [-3.075, -1.776, -5.355], [-4.614, 0.887, -5.341], [-4.614, -0.89, -4.721], [-1.539, 4.44, -4.721], [-3.074, 1.775, -4.721], [-4.614, -0.888, -2.836], [-1.538, 4.44, -2.836], [-3.076, 1.776, -2.836], [-3.076, 0.0, -2.205], [0.0, 0.0, -2.205], [-1.538, 2.664, -2.205], [-3.076, 0.0, -0.312], [0.0, 0.0, -0.312], [-1.538, 2.664, -0.312], [-4.614, -0.888, 0.312], [-1.538, 4.44, 0.312], [-3.076, 1.776, 0.312], [-4.614, -0.888, 2.199], [-1.538, 4.44, 2.199], [-3.076, 1.776, 2.199], [-1.538, 0.888, 2.83], [-3.076, -1.776, 2.83], [-4.614, 0.888, 2.83], [-1.536, 0.886, 4.728], [-3.077, -1.775, 4.729], [-4.612, 0.89, 4.728], [-4.617, -0.883, 5.348], [-1.539, 4.435, 5.349], [-3.07, 1.777, 5.348], [-3.065, 1.781, 7.243], [-0.005, 1.786, 7.244], [-1.54, 4.433, 7.246], [-4.612, 2.668, 7.834], [-3.075, 0.004, 7.865], [-1.537, 2.665, 7.907], [-4.614, 2.668, 9.706], [-3.08, 0.007, 9.761], [-1.544, 2.665, 9.847], [-1.515, -0.827, 10.399], [-4.571, -0.94, 10.415], [-3.147, 1.77, 10.425], [-1.526, 2.655, 12.369], [-2.888, -0.215, 12.718], [-4.544, 2.659, 12.993], [-4.605, 0.008, 14.658], [-2.264, 1.357, 14.677], [-2.271, 4.012, 15.774], [-4.566, 2.664, 15.825], [-4.576, 0.011, 17.278], [-2.268, 1.337, 17.283], [-2.248, 3.973, 18.543], [-4.576, 2.676, 18.599], [-2.266, 1.34, 19.977], [-4.574, 0.005, 19.981], [-4.555, 2.642, 21.344], [-2.271, 4.012, 21.287], [-4.569, -0.002, 22.678], [-2.26, 1.331, 22.669]]}, "structure_relaxed_in_r2scan": {"lattice_angstrom": [[0.0, 5.327, 0.0], [-4.614, -2.664, 0.0], [0.865, 0.206, 39.109]], "species": ["Ga", "Hf", "Ga", "Ga", "Hf", "Hf", "C", "C", "C", "Si", "Si", "Si", "C", "C", "C", "Si", "Si", "Si", "C", "C", "C", "Si", "Si", "Si", "C", "C", "C", "Si", "Si", "Si", "C", "C", "C", "Si", "Si", "Si", "C", "C", "C", "Si", "Si", "Si", "C", "C", "C", "Si", "Si", "Si", "C", "C", "C", "Si", "Si", "Si", "C", "C", "C", "Si", "Si", "Si", "Hf", "Ga", "Hf", "Ga", "Ga", "Hf", "Ga", "Ga", "Ga", "Ga", "Hf", "Ga", "Ga", "Ga", "Hf", "Ga", "Ga"], "cartesian_positions_angstrom": [[-3.127, -1.579, -15.13], [-0.865, -0.172, -15.028], [-0.825, 2.568, -13.818], [-3.245, 1.168, -13.838], [-3.088, -1.68, -12.36], [-1.519, 0.898, -11.819], [-4.606, -2.613, -10.418], [-1.595, 2.648, -10.398], [-3.04, -0.026, -10.402], [-1.518, 4.389, -9.76], [-3.136, 1.784, -9.762], [-4.582, -0.832, -9.756], [-1.526, 4.435, -7.872], [-0.0, 1.787, -7.87], [-3.088, 1.768, -7.871], [-1.539, 0.889, -7.252], [-3.075, 3.55, -7.247], [-4.614, 0.888, -7.224], [-1.538, 0.887, -5.355], [-3.076, -1.776, -5.352], [-4.614, 0.888, -5.338], [-4.614, -0.889, -4.723], [-1.539, 4.44, -4.722], [-3.074, 1.775, -4.723], [-4.614, -0.888, -2.836], [-1.538, 4.44, -2.836], [-3.076, 1.776, -2.836], [-3.076, 0.0, -2.205], [0.0, 0.0, -2.205], [-1.538, 2.664, -2.205], [-3.076, 0.0, -0.312], [0.0, 0.0, -0.312], [-1.538, 2.664, -0.312], [-4.614, -0.888, 0.312], [-1.538, 4.44, 0.312], [-3.076, 1.776, 0.312], [-4.614, -0.888, 2.199], [-1.538, 4.44, 2.199], [-3.076, 1.776, 2.199], [-1.538, 0.888, 2.83], [-3.076, -1.776, 2.83], [-4.614, 0.888, 2.83], [-1.534, 0.885, 4.725], [-3.076, -1.777, 4.726], [-4.61, 0.89, 4.725], [-4.614, -0.883, 5.35], [-1.538, 4.433, 5.35], [-3.066, 1.775, 5.349], [-3.06, 1.774, 7.24], [-0.001, 1.783, 7.242], [-1.537, 4.428, 7.242], [-4.606, 2.661, 7.828], [-3.07, -0.002, 7.873], [-1.535, 2.66, 7.912], [-4.601, 2.656, 9.686], [-3.068, -0.01, 9.762], [-1.535, 2.656, 9.856], [-1.492, -0.824, 10.405], [-4.561, -0.962, 10.423], [-3.151, 1.746, 10.445], [-1.521, 2.675, 12.353], [-2.916, -0.246, 12.794], [-4.59, 2.653, 12.942], [-4.628, 0.026, 14.65], [-2.269, 1.38, 14.65], [-2.273, 4.025, 15.727], [-4.589, 2.704, 15.79], [-4.578, 0.017, 17.269], [-2.273, 1.35, 17.259], [-2.265, 3.999, 18.499], [-4.578, 2.675, 18.567], [-2.265, 1.352, 19.943], [-4.586, 0.008, 19.95], [-4.56, 2.653, 21.322], [-2.27, 4.017, 21.236], [-4.578, -0.002, 22.649], [-2.266, 1.34, 22.631]]}}, {"contact_face": "(001)", "contact_strains_percent": [-2.4, -6.0], "area_angstrom2": 41.0, "formula": "C45Ga24Hf10Si45", "electron_barrier_eV": 1.41, "hole_barrier_eV": 1.73, "interface_energy_J_per_m2": 1.42, "rough_electron_barrier_at_the_opposite_face_eV": 0.99, "k_mesh": [6, 4, 1], "largest_force_eV_per_angstrom": 0.1, "relaxation_settled": true, "thickest_mixed_layer_angstrom": 0.0, "contact_atoms": 34, "contact_atoms_over_3.6_angstrom_from_the_semiconductors": 24, "structure_from_the_learned_potential": {"lattice_angstrom": [[0.0, 5.327, 0.0], [-7.689, -2.664, 0.0], [2.707, -0.487, 36.585]], "species": ["Ga", "Ga", "Ga", "Ga", "Ga", "Ga", "Ga", "Hf", "Hf", "Hf", "Hf", "C", "C", "C", "C", "C", "Si", "Si", "Si", "Si", "Si", "C", "C", "C", "C", "C", "Si", "Si", "Si", "Si", "Si", "C", "C", "C", "C", "C", "Si", "Si", "Si", "Si", "Si", "C", "C", "C", "C", "C", "Si", "Si", "Si", "Si", "Si", "C", "C", "C", "C", "C", "Si", "Si", "Si", "Si", "Si", "C", "C", "C", "C", "C", "Si", "Si", "Si", "Si", "Si", "C", "C", "C", "C", "C", "Si", "Si", "Si", "Si", "Si", "C", "C", "C", "C", "C", "Si", "Si", "Si", "Si", "Si", "C", "C", "C", "C", "C", "Si", "Si", "Si", "Si", "Si", "Ga", "Ga", "Ga", "Ga", "Ga", "Ga", "Hf", "Hf", "Hf", "Ga", "Ga", "Ga", "Ga", "Ga", "Ga", "Ga", "Ga", "Hf", "Ga", "Hf", "Ga", "Hf", "Ga"], "cartesian_positions_angstrom": [[-7.35, -0.49, -14.601], [-7.357, 2.305, -14.577], [-2.231, 2.236, -14.52], [-2.25, -0.412, -14.516], [-4.776, -0.459, -14.491], [-4.759, 2.247, -14.463], [-0.394, 3.536, -12.59], [-6.181, -1.762, -12.204], [-1.416, 0.887, -12.156], [-3.141, 3.523, -12.16], [-4.638, 0.836, -12.049], [-3.071, -0.018, -10.445], [-4.633, 2.65, -10.424], [-6.109, -0.02, -10.407], [-1.574, 2.635, -10.392], [-7.684, -2.6, -10.393], [-1.511, 4.426, -9.784], [-6.195, 1.77, -9.781], [-3.08, 1.756, -9.738], [-7.68, -0.844, -9.745], [-4.608, -0.918, -9.725], [-1.539, 4.44, -7.892], [-6.155, 1.773, -7.89], [-3.088, 1.763, -7.865], [-7.688, -0.874, -7.866], [-4.604, -0.899, -7.859], [-1.536, 0.886, -7.243], [-6.155, -1.779, -7.239], [-4.623, 0.882, -7.234], [-7.691, 0.894, -7.236], [-3.068, 3.544, -7.235], [-1.538, 0.886, -5.356], [-6.152, -1.778, -5.354], [-7.69, 0.891, -5.352], [-3.072, 3.549, -5.352], [-4.618, 0.886, -5.351], [-7.69, -0.888, -4.723], [-4.613, -0.891, -4.722], [-6.153, 1.776, -4.719], [-1.538, 4.44, -4.719], [-3.076, 1.773, -4.722], [-7.69, -0.888, -2.836], [-4.614, -0.888, -2.836], [-6.152, 1.776, -2.836], [-1.538, 4.44, -2.836], [-3.076, 1.776, -2.836], [-6.152, 0.0, -2.205], [-3.076, 0.0, -2.205], [-4.614, 2.664, -2.205], [0.0, 0.0, -2.205], [-1.538, 2.664, -2.205], [-6.152, 0.0, -0.312], [-3.076, 0.0, -0.312], [-4.614, 2.664, -0.312], [0.0, 0.0, -0.312], [-1.538, 2.664, -0.312], [-7.69, -0.888, 0.312], [-4.614, -0.888, 0.312], [-6.152, 1.776, 0.312], [-1.538, 4.44, 0.312], [-3.076, 1.776, 0.312], [-7.69, -0.888, 2.199], [-4.614, -0.888, 2.199], [-6.152, 1.776, 2.199], [-1.538, 4.44, 2.199], [-3.076, 1.776, 2.199], [-1.538, 0.888, 2.83], [-6.152, -1.776, 2.83], [-7.69, 0.888, 2.83], [-3.076, 3.552, 2.83], [-4.614, 0.888, 2.83], [-1.538, 0.891, 4.728], [-6.15, -1.774, 4.727], [-7.687, 0.89, 4.729], [-3.077, 3.552, 4.728], [-4.614, 0.888, 4.732], [-7.688, -0.886, 5.345], [-4.614, -0.89, 5.35], [-6.149, 1.779, 5.351], [-1.538, 4.441, 5.343], [-3.078, 1.778, 5.35], [-7.685, -0.885, 7.237], [-1.539, 4.441, 7.234], [-4.614, -0.893, 7.246], [-6.148, 1.782, 7.251], [-3.078, 1.778, 7.248], [-6.147, 0.003, 7.865], [-7.695, 2.668, 7.862], [-1.533, 2.665, 7.857], [-3.078, -0.002, 7.861], [-4.611, 2.664, 7.892], [-6.141, 0.011, 9.76], [-0.022, 5.334, 9.767], [-3.085, -0.005, 9.757], [-1.524, 2.66, 9.754], [-4.608, 2.659, 9.829], [-7.667, -0.878, 10.382], [-1.562, 4.429, 10.377], [-6.183, 1.778, 10.402], [-3.037, 1.757, 10.397], [-4.614, -0.872, 10.419], [-1.851, 4.189, 12.789], [-7.346, -0.726, 12.799], [-6.531, 1.936, 12.815], [-2.623, 1.512, 12.794], [-4.601, -0.836, 12.882], [-0.766, 0.41, 14.482], [-0.783, 3.074, 15.203], [-5.939, 3.18, 15.228], [-3.283, 0.336, 15.237], [-3.379, 2.998, 14.686], [-5.86, 0.516, 14.77], [-4.611, -0.907, 17.454], [-4.607, 1.754, 17.414], [-2.04, 1.735, 17.446], [-2.038, 4.387, 17.468], [-7.189, 1.766, 17.43], [-7.189, -0.877, 17.455], [-0.78, 0.422, 19.846], [-5.898, 3.082, 19.442], [-5.884, 0.423, 19.849], [-3.331, 0.415, 19.491], [-3.332, 3.073, 19.828], [-0.762, 3.085, 19.594]]}, "structure_relaxed_in_r2scan": {"lattice_angstrom": [[0.0, 5.327, 0.0], [-7.689, -2.664, 0.0], [2.684, -0.514, 36.548]], "species": ["Ga", "Ga", "Ga", "Ga", "Ga", "Ga", "Ga", "Hf", "Hf", "Hf", "Hf", "C", "C", "C", "C", "C", "Si", "Si", "Si", "Si", "Si", "C", "C", "C", "C", "C", "Si", "Si", "Si", "Si", "Si", "C", "C", "C", "C", "C", "Si", "Si", "Si", "Si", "Si", "C", "C", "C", "C", "C", "Si", "Si", "Si", "Si", "Si", "C", "C", "C", "C", "C", "Si", "Si", "Si", "Si", "Si", "C", "C", "C", "C", "C", "Si", "Si", "Si", "Si", "Si", "C", "C", "C", "C", "C", "Si", "Si", "Si", "Si", "Si", "C", "C", "C", "C", "C", "Si", "Si", "Si", "Si", "Si", "C", "C", "C", "C", "C", "Si", "Si", "Si", "Si", "Si", "Ga", "Ga", "Ga", "Ga", "Ga", "Ga", "Hf", "Hf", "Hf", "Ga", "Ga", "Ga", "Ga", "Ga", "Ga", "Ga", "Ga", "Hf", "Ga", "Hf", "Ga", "Hf", "Ga"], "cartesian_positions_angstrom": [[-7.427, -0.462, -14.562], [-7.424, 2.328, -14.552], [-2.304, 2.25, -14.504], [-2.31, -0.375, -14.516], [-4.835, -0.428, -14.494], [-4.82, 2.27, -14.484], [-0.319, 3.583, -12.522], [-6.17, -1.707, -12.207], [-1.457, 0.91, -12.161], [-3.125, 3.544, -12.156], [-4.607, 0.867, -12.097], [-3.066, -0.014, -10.428], [-4.624, 2.655, -10.43], [-6.112, -0.018, -10.398], [-1.568, 2.639, -10.359], [-7.679, -2.608, -10.383], [-1.507, 4.432, -9.784], [-6.182, 1.774, -9.789], [-3.076, 1.761, -9.746], [-7.681, -0.852, -9.746], [-4.601, -0.909, -9.741], [-1.538, 4.443, -7.885], [-6.152, 1.775, -7.888], [-3.091, 1.764, -7.864], [-7.686, -0.873, -7.858], [-4.603, -0.898, -7.862], [-1.537, 0.888, -7.246], [-6.152, -1.779, -7.243], [-4.621, 0.882, -7.238], [-7.689, 0.896, -7.239], [-3.069, 3.546, -7.24], [-1.539, 0.888, -5.35], [-6.152, -1.778, -5.349], [-7.69, 0.893, -5.346], [-3.072, 3.549, -5.348], [-4.618, 0.885, -5.346], [-7.69, -0.886, -4.725], [-4.613, -0.891, -4.724], [-6.152, 1.776, -4.721], [-1.538, 4.441, -4.722], [-3.077, 1.774, -4.724], [-7.69, -0.888, -2.836], [-4.614, -0.888, -2.836], [-6.152, 1.776, -2.836], [-1.538, 4.44, -2.836], [-3.076, 1.776, -2.836], [-6.152, 0.0, -2.205], [-3.076, 0.0, -2.205], [-4.614, 2.664, -2.205], [0.0, 0.0, -2.205], [-1.538, 2.664, -2.205], [-6.152, 0.0, -0.312], [-3.076, 0.0, -0.312], [-4.614, 2.664, -0.312], [0.0, 0.0, -0.312], [-1.538, 2.664, -0.312], [-7.69, -0.888, 0.312], [-4.614, -0.888, 0.312], [-6.152, 1.776, 0.312], [-1.538, 4.44, 0.312], [-3.076, 1.776, 0.312], [-7.69, -0.888, 2.199], [-4.614, -0.888, 2.199], [-6.152, 1.776, 2.199], [-1.538, 4.44, 2.199], [-3.076, 1.776, 2.199], [-1.538, 0.888, 2.83], [-6.152, -1.776, 2.83], [-7.69, 0.888, 2.83], [-3.076, 3.552, 2.83], [-4.614, 0.888, 2.83], [-1.54, 0.888, 4.723], [-6.154, -1.778, 4.721], [-7.692, 0.889, 4.723], [-3.082, 3.552, 4.72], [-4.615, 0.889, 4.725], [-7.69, -0.888, 5.348], [-4.619, -0.889, 5.35], [-6.154, 1.777, 5.353], [-1.542, 4.438, 5.347], [-3.078, 1.778, 5.35], [-7.694, -0.886, 7.233], [-1.542, 4.443, 7.229], [-4.621, -0.894, 7.238], [-6.151, 1.78, 7.245], [-3.078, 1.774, 7.238], [-6.154, 0.001, 7.868], [-7.698, 2.667, 7.868], [-1.539, 2.668, 7.864], [-3.084, -0.005, 7.862], [-4.611, 2.662, 7.889], [-6.151, 0.002, 9.757], [-0.025, 5.328, 9.765], [-3.087, -0.006, 9.746], [-1.53, 2.659, 9.755], [-4.613, 2.655, 9.813], [-7.679, -0.887, 10.404], [-1.569, 4.43, 10.394], [-6.182, 1.771, 10.399], [-3.048, 1.758, 10.404], [-4.618, -0.878, 10.417], [-1.854, 4.166, 12.812], [-7.432, -0.701, 12.817], [-6.451, 2.045, 12.795], [-2.704, 1.463, 12.803], [-4.635, -0.836, 12.856], [-0.814, 0.381, 14.63], [-0.83, 3.046, 15.191], [-5.971, 3.25, 15.207], [-3.355, 0.269, 15.215], [-3.422, 2.93, 14.783], [-5.919, 0.581, 14.8], [-4.662, -0.914, 17.48], [-4.669, 1.744, 17.416], [-2.113, 1.717, 17.441], [-2.079, 4.359, 17.454], [-7.23, 1.77, 17.424], [-7.259, -0.872, 17.454], [-0.838, 0.42, 19.761], [-5.962, 3.074, 19.547], [-5.933, 0.416, 19.825], [-3.38, 0.409, 19.564], [-3.384, 3.072, 19.806], [-0.812, 3.084, 19.736]]}}], "notes_on_the_results": {"notes": ["the search could add or remove atoms at the chemical potentials given, as if from a reservoir, and the interface energy includes what that gained; had the two crystals been their only source, with pure elements left over, the same cells would give 2.05 J/m², or less if those elements reacted in turn"]}, "run_times": ["structure search with the learned potential PET-MAD, 3 runs (77 to 231 atoms): 344 to 1,144 s each on 16 vCPUs (AMD EPYC, Intel Xeon).", "r²SCAN relaxation in our DFT code, 3 runs (77 to 231 atoms): 122 to 1,133 s each on 16 vCPUs (AMD EPYC).", "r²SCAN single point in our DFT code (231 atoms): 2,409 s on 16 vCPUs (AMD EPYC).", "r²SCAN single point in our DFT code, 2 runs (77 to 124 atoms): 63 to 97 s each on 16 vCPUs (AMD EPYC)."]}